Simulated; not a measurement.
{"material": "amorphous In₉₅Zn₅ oxide", "family": "amorphous oxide semiconductors", "design": {"base": "In", "second": "Zn", "second_percent": 5, "third": null, "third_percent": 0, "fourth": null, "fourth_percent": 0}, "nominal_atomic_percent": {"In": 38.38, "O": 59.6, "Zn": 2.02}, "method": "The learned potential PET-MAD-S 1.6 cooled 6 melts of about 99 atoms (starting temperature 3300 to 3600 K) at 74 to 650 K/ps, with its pressure corrected to DFT's, to 45% of their starting temperature, and then to 300 K in a few ps. r²SCAN+rVV10 then relaxed each glass's atoms and volume at 0 K. Springs kept the hot anions from pairing. So fast a quench leaves more disorder than a real glass has, and the composition may really crystallise or unmix. VASP then calculated the cells in r²SCAN+rVV10 at one k-point, without spin. A cell counts as relaxed if no force is over 0.15 eV/Å. A learned potential proposes how the ions follow a strain or a field, and directions in which it slides are pinned. That can leave one cell's modulus a fifth too high. The moduli are Voigt's averages, an upper bound. Neighbours are counted within 1.32 times the cation's usual distance to its three nearest anions, and their means are over the cations. The mean bond length averages each kind of bond's median. The formation energy is from the elements' crystals and molecules, whose runs had their own cutoff and k-meshes, with no correction. The electrons' responses are plain r²SCAN's. ε∞ is from our DFT code, by perturbation theory on a 3×3×3 mesh, with the cells as VASP had relaxed them. The ions' part of κ is VASP's, with Born charges from a finite field at one k-point. The spectrum is VASP's, of independent electrons on a 3×3×3 mesh, with the empty bands raised by HSE06's shift. Tauc's line is fitted where α is 30,000 to 200,000 per cm, and no gap is given where it ends well below the cells' lowest transitions. The index is at 633 nm, from our DFT code's ε∞, with that spectrum's dispersion.", "check_against_measurements": {"summary": "Against measurements on dense films and bulk glasses of oxides and oxynitrides, this method's mean error, and its root-mean-square error in a change, were: density 1% low and 5% (45 cases); Young's modulus 18% low and 21% (29 cases); index 1% high and 3% (34 cases); dielectric constant κ 3% low and 37% (76 cases); Tauc gap 13% low and 23% (31 cases, and 1 with no value). Over amorphous materials of all sorts, they were 1% high and 2% for 50 bond lengths, and 1% high and 13% for 53 coordination numbers. No formation energy or thermal conductivity was compared. Those cases had ε∞ from VASP's finite field at one k-point, so the index and κ with our DFT code's ε∞ haven't been compared with measurements.", "properties": {"density": {"bar": "met", "least_change_taken_as_resolved": "12%"}, "Young's modulus": {"bar": "missed, with an error in a change of 21% (23% among films), against a bar of 11% and 64% for predicting no change", "least_change_taken_as_resolved": "26%"}, "refractive index": {"bar": "missed, with an error in a change of 4.1% among films, against a bar of 3.5% and 19% for predicting no change", "least_change_taken_as_resolved": "7%"}, "dielectric constant κ": {"bar": "missed, with an error in a change of 37% (45% among films), against a bar of 15% and 90% for predicting no change", "least_change_taken_as_resolved": "57%"}, "mean bond length": {"bar": "missed, with an error in a change of 2.7% among films, against a bar of 2% and 22% for predicting no change", "least_change_taken_as_resolved": "4%"}, "mean coordination number": {"bar": "missed, with an error in a change of 13% (15% among films), against a bar of 10% and 69% for predicting no change", "least_change_taken_as_resolved": "17%"}}}, "density_g_per_cm3": {"mean": 6.803, "standard_error": 0.054, "cells": 6}, "youngs_modulus_gpa": {"mean": 104.079, "standard_error": 2.828, "cells": 6}, "refractive_index": {"mean": 2.237, "standard_error": 0.007, "cells": 4}, "static_dielectric_constant": {"mean": 16.095, "standard_error": 0.571, "cells": 4}, "mean_coordination": {"mean": 5.496, "standard_error": 0.049, "cells": 6}, "mean_bond_length_angstrom": {"mean": 2.153, "standard_error": 0.003, "cells": 6}, "formation_energy_ev_per_atom": {"mean": -1.755, "standard_error": 0.005, "cells": 6}, "reuss_lower_bound_on_youngs_modulus_gpa": 88.767, "neighbours": {"In": {"O": {"number": 5.548, "median_distance_angstrom": 2.159}}, "O": {"In": {"number": 3.573, "median_distance_angstrom": 2.159}, "Zn": {"number": 0.153, "median_distance_angstrom": 2.028}}, "Zn": {"O": {"number": 4.5, "median_distance_angstrom": 2.028}}}, "notes_on_the_results": {"remarks": ["4 of the 6 melts showed Bragg peaks at first, and ended amorphous only when cooled again, faster.", "HSE06's highest filled and lowest empty levels at Γ, which may be a defect's, lie 1.95, 2.01, 2.05, 1.94 eV apart in the cells. It puts the six levels on each side of the gap 1.06 eV further apart, on average, than r²SCAN does.", "No Tauc gap is given, since the fitted line ends below the cells' lowest transitions.", "The cells' own indices are 2.225, 2.243, 2.226, 2.253, and those cells' mean density is 6.806 g/cm³."]}, "run_times": ["melt and quench on the learned potential PET-MAD-S 1.6, 3 runs (99 atoms): 10,284 to 15,269 s each on 4 vCPUs (AMD EPYC, Intel Xeon).", "r²SCAN response to a field in our DFT code, 4 runs (99 atoms): 29 to 33 s each on one H100."]}